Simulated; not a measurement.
{"formula": "BaNb2O6", "space_group": "C222_1", "property": "shifts of the vibrations at Γ with pressure", "method": {"name": "harmonic modes at Γ, from force constants by perturbation theory in r²SCAN, in cells with 2% less and more volume, with the shape and atoms relaxed", "program": "The DFT code, with our own scripts for the modes and their slopes", "known_error": "In our tests on 14 insulators without moments, half of 62 measured slopes, all under 10 cm⁻¹ per GPa, were met within 0.4, and nine in ten within 1.1."}, "notes": ["A Grüneisen parameter is −d ln ν/d ln V, and a slope is that times the frequency over the bulk modulus, both at zero pressure and 0 K.", "Under 50 cm⁻¹ neither a Grüneisen parameter nor a slope counts as a value, since a small error in the forces can change them much.", "In our tests, two codes' Grüneisen parameters differed by up to 0.15 for lines above 170 cm⁻¹, and mostly by up to 0.4 for those from 90 to 150, and none under 90 was compared. For a line near 90 cm⁻¹ that pressure softens fast, they were −5.9 and −4.4.", "Polar modes are taken at their transverse frequencies.", "The remaining notes are on the crystal's structure and ground state.", "A real form can lie above another if it is made at high pressure or temperature. DFT can also misrank two forms, as r²SCAN puts rutile above anatase, and hcp Co above bcc.", "In a wide-gap oxide of Ti, V, Nb, Ta, Mo or W, the gap in r²SCAN is typically 0 to 15% below the measured edge of absorption, by our tests."], "structure": {"cell": {"a": 7.821, "b": 12.28, "c": 10.34}, "sites": [["Ba", "4b", 0, 0.0735, 0.25], ["Ba", "4b", 0, 0.6304, 0.25], ["Nb", "8c", 0.2284, 0.3617, 0.0722], ["Nb", "8c", 0.2318, 0.1431, 0.9228], ["O", "4a", 0.1979, 0, 0], ["O", "4a", 0.8089, 0, 0], ["O", "8c", -0.0003, 0.3799, 0.4649], ["O", "8c", -0.0021, 0.1589, 0.6146], ["O", "8c", 0.2197, 0.201, 0.3914], ["O", "8c", 0.2147, 0.4189, 0.25], ["O", "8c", 0.2191, 0.2035, 0.1078]], "relaxed_in": "r²SCAN", "starting_structure": "a measured one from the Crystallography Open Database"}, "values": {"highest_mode_slope_cm-1_per_GPa": 2.1, "highest_mode_gruneisen_parameter": 0.22, "least_gruneisen_parameter_of_modes_from_50_cm-1": -3.2, "modes": [{"frequency_cm-1": 42, "symmetry": "B1", "allowed_in": "Raman and infrared", "gruneisen_parameter": null, "slope_cm-1_per_GPa": null, "kinetic_energy_and_motion": "O 44%, Nb 38%, Ba 18%"}, {"frequency_cm-1": 62, "symmetry": "B2", "allowed_in": "Raman and infrared", "gruneisen_parameter": 1.0, "slope_cm-1_per_GPa": 0.6, "kinetic_energy_and_motion": "Nb 62%, Ba 34%"}, {"frequency_cm-1": 65, "symmetry": "A", "allowed_in": "Raman", "gruneisen_parameter": 3.7, "slope_cm-1_per_GPa": 2.5, "kinetic_energy_and_motion": "Ba 97%"}, {"frequency_cm-1": 67, "symmetry": "B1", "allowed_in": "Raman and infrared", "gruneisen_parameter": 4.3, "slope_cm-1_per_GPa": 3.0, "kinetic_energy_and_motion": "Ba 91%"}, {"frequency_cm-1": 68, "symmetry": "B3", "allowed_in": "Raman and infrared", "gruneisen_parameter": 4.2, "slope_cm-1_per_GPa": 3.0, "kinetic_energy_and_motion": "Ba 95%"}, {"frequency_cm-1": 70, "symmetry": "B2", "allowed_in": "Raman and infrared", "gruneisen_parameter": 1.5, "slope_cm-1_per_GPa": 1.1, "kinetic_energy_and_motion": "Ba 62%, Nb 37%"}, {"frequency_cm-1": 78, "symmetry": "B3", "allowed_in": "Raman and infrared", "gruneisen_parameter": 2.8, "slope_cm-1_per_GPa": 2.3, "kinetic_energy_and_motion": "Ba 86%"}, {"frequency_cm-1": 78, "symmetry": "A", "allowed_in": "Raman", "gruneisen_parameter": 3.8, "slope_cm-1_per_GPa": 3.2, "kinetic_energy_and_motion": "Ba 96%"}, {"frequency_cm-1": 79, "symmetry": "B1", "allowed_in": "Raman and infrared", "gruneisen_parameter": 2.8, "slope_cm-1_per_GPa": 2.4, "kinetic_energy_and_motion": "Ba 92%"}, {"frequency_cm-1": 85, "symmetry": "A", "allowed_in": "Raman", "gruneisen_parameter": -0.2, "slope_cm-1_per_GPa": -0.2, "kinetic_energy_and_motion": "Nb 74%, O 23%"}, {"frequency_cm-1": 93, "symmetry": "B2", "allowed_in": "Raman and infrared", "gruneisen_parameter": 4.0, "slope_cm-1_per_GPa": 4.0, "kinetic_energy_and_motion": "Ba 61%, O 23%, Nb 16%"}, {"frequency_cm-1": 95, "symmetry": "B1", "allowed_in": "Raman and infrared", "gruneisen_parameter": 3.2, "slope_cm-1_per_GPa": 3.3, "kinetic_energy_and_motion": "Ba 48%, Nb 30%, O 22%"}, {"frequency_cm-1": 102, "symmetry": "B3", "allowed_in": "Raman and infrared", "gruneisen_parameter": 2.6, "slope_cm-1_per_GPa": 2.8, "kinetic_energy_and_motion": "Ba 67%, Nb 23%"}, {"frequency_cm-1": 108, "symmetry": "B1", "allowed_in": "Raman and infrared", "gruneisen_parameter": -0.1, "slope_cm-1_per_GPa": -0.1, "kinetic_energy_and_motion": "Ba 54%, Nb 34%"}, {"frequency_cm-1": 113, "symmetry": "B1", "allowed_in": "Raman and infrared", "gruneisen_parameter": -0.5, "slope_cm-1_per_GPa": -0.6, "kinetic_energy_and_motion": "Nb 54%, Ba 32%"}, {"frequency_cm-1": 117, "symmetry": "B3", "allowed_in": "Raman and infrared", "gruneisen_parameter": 1.4, "slope_cm-1_per_GPa": 1.8, "kinetic_energy_and_motion": "Ba 91%"}, {"frequency_cm-1": 119, "symmetry": "B2", "allowed_in": "Raman and infrared", "gruneisen_parameter": -3.2, "slope_cm-1_per_GPa": -4.0, "kinetic_energy_and_motion": "Nb 80%, O 19%"}, {"frequency_cm-1": 125, "symmetry": "A", "allowed_in": "Raman", "gruneisen_parameter": 0.3, "slope_cm-1_per_GPa": 0.4, "kinetic_energy_and_motion": "Nb 90%"}, {"frequency_cm-1": 136, "symmetry": "B3", "allowed_in": "Raman and infrared", "gruneisen_parameter": 2.0, "slope_cm-1_per_GPa": 2.9, "kinetic_energy_and_motion": "O 45%, Nb 40%"}, {"frequency_cm-1": 150, "symmetry": "B1", "allowed_in": "Raman and infrared", "gruneisen_parameter": -0.8, "slope_cm-1_per_GPa": -1.2, "kinetic_energy_and_motion": "O 47%, Nb 47%"}, {"frequency_cm-1": 155, "symmetry": "B1", "allowed_in": "Raman and infrared", "gruneisen_parameter": 1.6, "slope_cm-1_per_GPa": 2.6, "kinetic_energy_and_motion": "O 58%, Nb 30%"}, {"frequency_cm-1": 156, "symmetry": "B3", "allowed_in": "Raman and infrared", "gruneisen_parameter": 1.2, "slope_cm-1_per_GPa": 2.0, "kinetic_energy_and_motion": "Nb 51%, O 46%"}, {"frequency_cm-1": 159, "symmetry": "B2", "allowed_in": "Raman and infrared", "gruneisen_parameter": 1.3, "slope_cm-1_per_GPa": 2.2, "kinetic_energy_and_motion": "O 64%, Nb 34%"}, {"frequency_cm-1": 163, "symmetry": "A", "allowed_in": "Raman", "gruneisen_parameter": 1.6, "slope_cm-1_per_GPa": 2.9, "kinetic_energy_and_motion": "O 73%, Nb 24%"}, {"frequency_cm-1": 173, "symmetry": "B1", "allowed_in": "Raman and infrared", "gruneisen_parameter": 0.08, "slope_cm-1_per_GPa": 0.1, "kinetic_energy_and_motion": "Nb 53%, O 39%"}, {"frequency_cm-1": 176, "symmetry": "B2", "allowed_in": "Raman and infrared", "gruneisen_parameter": 1.39, "slope_cm-1_per_GPa": 2.6, "kinetic_energy_and_motion": "O 75%, Nb 24%"}, {"frequency_cm-1": 180, "symmetry": "A", "allowed_in": "Raman", "gruneisen_parameter": 1.89, "slope_cm-1_per_GPa": 3.6, "kinetic_energy_and_motion": "O 60%, Nb 40%"}, {"frequency_cm-1": 182, "symmetry": "B2", "allowed_in": "Raman and infrared", "gruneisen_parameter": 0.94, "slope_cm-1_per_GPa": 1.8, "kinetic_energy_and_motion": "O 92%"}, {"frequency_cm-1": 184, "symmetry": "B3", "allowed_in": "Raman and infrared", "gruneisen_parameter": 2.23, "slope_cm-1_per_GPa": 4.4, "kinetic_energy_and_motion": "O 77%, Nb 22%"}, {"frequency_cm-1": 189, "symmetry": "B1", "allowed_in": "Raman and infrared", "gruneisen_parameter": 0.39, "slope_cm-1_per_GPa": 0.8, "kinetic_energy_and_motion": "O 65%, Nb 33%"}, {"frequency_cm-1": 193, "symmetry": "B2", "allowed_in": "Raman and infrared", "gruneisen_parameter": 0.54, "slope_cm-1_per_GPa": 1.1, "kinetic_energy_and_motion": "O 53%, Nb 43%"}, {"frequency_cm-1": 210, "symmetry": "A", "allowed_in": "Raman", "gruneisen_parameter": 0.7, "slope_cm-1_per_GPa": 1.6, "kinetic_energy_and_motion": "Nb 52%, O 48%"}, {"frequency_cm-1": 214, "symmetry": "B3", "allowed_in": "Raman and infrared", "gruneisen_parameter": 0.26, "slope_cm-1_per_GPa": 0.6, "kinetic_energy_and_motion": "O 53%, Nb 44%"}, {"frequency_cm-1": 219, "symmetry": "A", "allowed_in": "Raman", "gruneisen_parameter": 2.0, "slope_cm-1_per_GPa": 4.7, "kinetic_energy_and_motion": "O 77%, Nb 23%"}, {"frequency_cm-1": 229, "symmetry": "B3", "allowed_in": "Raman and infrared", "gruneisen_parameter": 0.57, "slope_cm-1_per_GPa": 1.4, "kinetic_energy_and_motion": "O 59%, Nb 39%"}, {"frequency_cm-1": 232, "symmetry": "B1", "allowed_in": "Raman and infrared", "gruneisen_parameter": 0.31, "slope_cm-1_per_GPa": 0.8, "kinetic_energy_and_motion": "O 97%"}, {"frequency_cm-1": 234, "symmetry": "B2", "allowed_in": "Raman and infrared", "gruneisen_parameter": 0.95, "slope_cm-1_per_GPa": 2.4, "kinetic_energy_and_motion": "O 80%, Nb 19%"}, {"frequency_cm-1": 239, "symmetry": "B2", "allowed_in": "Raman and infrared", "gruneisen_parameter": 1.18, "slope_cm-1_per_GPa": 3.0, "kinetic_energy_and_motion": "O 70%, Nb 30%"}, {"frequency_cm-1": 240, "symmetry": "A", "allowed_in": "Raman", "gruneisen_parameter": 0.12, "slope_cm-1_per_GPa": 0.3, "kinetic_energy_and_motion": "O 59%, Nb 41%"}, {"frequency_cm-1": 242, "symmetry": "B3", "allowed_in": "Raman and infrared", "gruneisen_parameter": -0.27, "slope_cm-1_per_GPa": -0.7, "kinetic_energy_and_motion": "O 60%, Nb 39%"}, {"frequency_cm-1": 249, "symmetry": "B1", "allowed_in": "Raman and infrared", "gruneisen_parameter": 0.7, "slope_cm-1_per_GPa": 1.9, "kinetic_energy_and_motion": "O 65%, Nb 34%"}, {"frequency_cm-1": 262, "symmetry": "A", "allowed_in": "Raman", "gruneisen_parameter": 1.33, "slope_cm-1_per_GPa": 3.7, "kinetic_energy_and_motion": "O 69%, Nb 31%"}, {"frequency_cm-1": 267, "symmetry": "B1", "allowed_in": "Raman and infrared", "gruneisen_parameter": 1.0, "slope_cm-1_per_GPa": 2.8, "kinetic_energy_and_motion": "O 76%, Nb 23%"}, {"frequency_cm-1": 275, "symmetry": "B3", "allowed_in": "Raman and infrared", "gruneisen_parameter": 1.18, "slope_cm-1_per_GPa": 3.4, "kinetic_energy_and_motion": "O 83%, Nb 17%"}, {"frequency_cm-1": 276, "symmetry": "B2", "allowed_in": "Raman and infrared", "gruneisen_parameter": 0.49, "slope_cm-1_per_GPa": 1.4, "kinetic_energy_and_motion": "O 64%, Nb 36%"}, {"frequency_cm-1": 276, "symmetry": "B1", "allowed_in": "Raman and infrared", "gruneisen_parameter": 0.67, "slope_cm-1_per_GPa": 1.9, "kinetic_energy_and_motion": "O 79%, Nb 20%"}, {"frequency_cm-1": 279, "symmetry": "B3", "allowed_in": "Raman and infrared", "gruneisen_parameter": 1.11, "slope_cm-1_per_GPa": 3.3, "kinetic_energy_and_motion": "O 70%, Nb 28%"}, {"frequency_cm-1": 282, "symmetry": "B1", "allowed_in": "Raman and infrared", "gruneisen_parameter": 0.71, "slope_cm-1_per_GPa": 2.1, "kinetic_energy_and_motion": "O 83%, Nb 17%"}, {"frequency_cm-1": 282, "symmetry": "B2", "allowed_in": "Raman and infrared", "gruneisen_parameter": 0.35, "slope_cm-1_per_GPa": 1.0, "kinetic_energy_and_motion": "Nb 57%, O 43%"}, {"frequency_cm-1": 290, "symmetry": "A", "allowed_in": "Raman", "gruneisen_parameter": 1.96, "slope_cm-1_per_GPa": 6.0, "kinetic_energy_and_motion": "O 72%, Nb 28%"}, {"frequency_cm-1": 292, "symmetry": "B2", "allowed_in": "Raman and infrared", "gruneisen_parameter": 0.94, "slope_cm-1_per_GPa": 2.9, "kinetic_energy_and_motion": "O 91%"}, {"frequency_cm-1": 303, "symmetry": "B3", "allowed_in": "Raman and infrared", "gruneisen_parameter": 0.94, "slope_cm-1_per_GPa": 3.0, "kinetic_energy_and_motion": "O 81%, Nb 17%"}, {"frequency_cm-1": 316, "symmetry": "A", "allowed_in": "Raman", "gruneisen_parameter": 0.29, "slope_cm-1_per_GPa": 1.0, "kinetic_energy_and_motion": "O 94%"}, {"frequency_cm-1": 317, "symmetry": "B1", "allowed_in": "Raman and infrared", "gruneisen_parameter": 0.8, "slope_cm-1_per_GPa": 2.7, "kinetic_energy_and_motion": "O 92%"}, {"frequency_cm-1": 317, "symmetry": "B3", "allowed_in": "Raman and infrared", "gruneisen_parameter": -0.46, "slope_cm-1_per_GPa": -1.6, "kinetic_energy_and_motion": "O 81%, Nb 19%"}, {"frequency_cm-1": 318, "symmetry": "A", "allowed_in": "Raman", "gruneisen_parameter": -0.24, "slope_cm-1_per_GPa": -0.8, "kinetic_energy_and_motion": "O 91%"}, {"frequency_cm-1": 320, "symmetry": "B2", "allowed_in": "Raman and infrared", "gruneisen_parameter": 1.8, "slope_cm-1_per_GPa": 6.1, "kinetic_energy_and_motion": "O 89%"}, {"frequency_cm-1": 326, "symmetry": "B3", "allowed_in": "Raman and infrared", "gruneisen_parameter": 0.76, "slope_cm-1_per_GPa": 2.6, "kinetic_energy_and_motion": "O 85%"}, {"frequency_cm-1": 329, "symmetry": "B1", "allowed_in": "Raman and infrared", "gruneisen_parameter": 1.29, "slope_cm-1_per_GPa": 4.5, "kinetic_energy_and_motion": "O 68%, Nb 31%"}, {"frequency_cm-1": 338, "symmetry": "A", "allowed_in": "Raman", "gruneisen_parameter": 1.62, "slope_cm-1_per_GPa": 5.8, "kinetic_energy_and_motion": "O 73%, Nb 27%"}, {"frequency_cm-1": 353, "symmetry": "A", "allowed_in": "Raman", "gruneisen_parameter": 0.79, "slope_cm-1_per_GPa": 3.0, "kinetic_energy_and_motion": "O 92%"}, {"frequency_cm-1": 361, "symmetry": "B3", "allowed_in": "Raman and infrared", "gruneisen_parameter": 0.69, "slope_cm-1_per_GPa": 2.6, "kinetic_energy_and_motion": "O 76%, Nb 24%"}, {"frequency_cm-1": 379, "symmetry": "B2", "allowed_in": "Raman and infrared", "gruneisen_parameter": 1.06, "slope_cm-1_per_GPa": 4.3, "kinetic_energy_and_motion": "O 85%, Nb 15%"}, {"frequency_cm-1": 383, "symmetry": "B3", "allowed_in": "Raman and infrared", "gruneisen_parameter": 0.54, "slope_cm-1_per_GPa": 2.2, "kinetic_energy_and_motion": "O 66%, Nb 33%"}, {"frequency_cm-1": 386, "symmetry": "B2", "allowed_in": "Raman and infrared", "gruneisen_parameter": 1.23, "slope_cm-1_per_GPa": 5.0, "kinetic_energy_and_motion": "O 86%"}, {"frequency_cm-1": 389, "symmetry": "B1", "allowed_in": "Raman and infrared", "gruneisen_parameter": 0.66, "slope_cm-1_per_GPa": 2.7, "kinetic_energy_and_motion": "O 89%"}, {"frequency_cm-1": 394, "symmetry": "A", "allowed_in": "Raman", "gruneisen_parameter": 0.72, "slope_cm-1_per_GPa": 3.0, "kinetic_energy_and_motion": "O 81%, Nb 19%; stretches Nb–O"}, {"frequency_cm-1": 397, "symmetry": "B3", "allowed_in": "Raman and infrared", "gruneisen_parameter": 0.88, "slope_cm-1_per_GPa": 3.7, "kinetic_energy_and_motion": "O 68%, Nb 32%"}, {"frequency_cm-1": 404, "symmetry": "A", "allowed_in": "Raman", "gruneisen_parameter": 0.81, "slope_cm-1_per_GPa": 3.5, "kinetic_energy_and_motion": "O 82%, Nb 18%"}, {"frequency_cm-1": 411, "symmetry": "B1", "allowed_in": "Raman and infrared", "gruneisen_parameter": 0.85, "slope_cm-1_per_GPa": 3.7, "kinetic_energy_and_motion": "O 92%; stretches Nb–O"}, {"frequency_cm-1": 427, "symmetry": "B1", "allowed_in": "Raman and infrared", "gruneisen_parameter": 0.58, "slope_cm-1_per_GPa": 2.6, "kinetic_energy_and_motion": "O 74%, Nb 25%; stretches Nb–O"}, {"frequency_cm-1": 435, "symmetry": "B3", "allowed_in": "Raman and infrared", "gruneisen_parameter": 0.86, "slope_cm-1_per_GPa": 4.0, "kinetic_energy_and_motion": "O 77%, Nb 23%"}, {"frequency_cm-1": 438, "symmetry": "B2", "allowed_in": "Raman and infrared", "gruneisen_parameter": 0.66, "slope_cm-1_per_GPa": 3.1, "kinetic_energy_and_motion": "O 98%; stretches Nb–O"}, {"frequency_cm-1": 439, "symmetry": "A", "allowed_in": "Raman", "gruneisen_parameter": 1.0, "slope_cm-1_per_GPa": 4.7, "kinetic_energy_and_motion": "O 85%, Nb 15%; stretches Nb–O"}, {"frequency_cm-1": 443, "symmetry": "B2", "allowed_in": "Raman and infrared", "gruneisen_parameter": 0.74, "slope_cm-1_per_GPa": 3.5, "kinetic_energy_and_motion": "O 96%"}, {"frequency_cm-1": 456, "symmetry": "B3", "allowed_in": "Raman and infrared", "gruneisen_parameter": 0.69, "slope_cm-1_per_GPa": 3.3, "kinetic_energy_and_motion": "O 96%; stretches Nb–O"}, {"frequency_cm-1": 461, "symmetry": "B1", "allowed_in": "Raman and infrared", "gruneisen_parameter": 1.02, "slope_cm-1_per_GPa": 5.0, "kinetic_energy_and_motion": "O 90%; stretches Nb–O"}, {"frequency_cm-1": 467, "symmetry": "A", "allowed_in": "Raman", "gruneisen_parameter": 0.79, "slope_cm-1_per_GPa": 3.9, "kinetic_energy_and_motion": "O 56%, Nb 43%"}, {"frequency_cm-1": 475, "symmetry": "B1", "allowed_in": "Raman and infrared", "gruneisen_parameter": 0.65, "slope_cm-1_per_GPa": 3.3, "kinetic_energy_and_motion": "O 89%; stretches Nb–O"}, {"frequency_cm-1": 476, "symmetry": "B2", "allowed_in": "Raman and infrared", "gruneisen_parameter": 0.77, "slope_cm-1_per_GPa": 3.9, "kinetic_energy_and_motion": "O 99%; stretches Nb–O"}, {"frequency_cm-1": 488, "symmetry": "A", "allowed_in": "Raman", "gruneisen_parameter": 0.73, "slope_cm-1_per_GPa": 3.8, "kinetic_energy_and_motion": "O 96%; stretches Nb–O"}, {"frequency_cm-1": 502, "symmetry": "B3", "allowed_in": "Raman and infrared", "gruneisen_parameter": 0.52, "slope_cm-1_per_GPa": 2.8, "kinetic_energy_and_motion": "O 76%, Nb 23%; stretches Nb–O"}, {"frequency_cm-1": 512, "symmetry": "A", "allowed_in": "Raman", "gruneisen_parameter": 0.86, "slope_cm-1_per_GPa": 4.7, "kinetic_energy_and_motion": "O 88%; stretches Nb–O"}, {"frequency_cm-1": 547, "symmetry": "B2", "allowed_in": "Raman and infrared", "gruneisen_parameter": 0.62, "slope_cm-1_per_GPa": 3.6, "kinetic_energy_and_motion": "O 98%; stretches Nb–O"}, {"frequency_cm-1": 559, "symmetry": "B3", "allowed_in": "Raman and infrared", "gruneisen_parameter": 0.29, "slope_cm-1_per_GPa": 1.7, "kinetic_energy_and_motion": "O 81%, Nb 19%; stretches Nb–O"}, {"frequency_cm-1": 561, "symmetry": "B1", "allowed_in": "Raman and infrared", "gruneisen_parameter": 0.59, "slope_cm-1_per_GPa": 3.5, "kinetic_energy_and_motion": "O 99%; stretches Nb–O"}, {"frequency_cm-1": 576, "symmetry": "B2", "allowed_in": "Raman and infrared", "gruneisen_parameter": 0.61, "slope_cm-1_per_GPa": 3.7, "kinetic_energy_and_motion": "O 95%; stretches Nb–O"}, {"frequency_cm-1": 578, "symmetry": "B3", "allowed_in": "Raman and infrared", "gruneisen_parameter": 0.5, "slope_cm-1_per_GPa": 3.0, "kinetic_energy_and_motion": "O 95%; stretches Nb–O"}, {"frequency_cm-1": 580, "symmetry": "B2", "allowed_in": "Raman and infrared", "gruneisen_parameter": 0.34, "slope_cm-1_per_GPa": 2.1, "kinetic_energy_and_motion": "O 84%, Nb 16%; stretches Nb–O"}, {"frequency_cm-1": 589, "symmetry": "B1", "allowed_in": "Raman and infrared", "gruneisen_parameter": -0.86, "slope_cm-1_per_GPa": -5.4, "kinetic_energy_and_motion": "O 96%; stretches Nb–O"}, {"frequency_cm-1": 596, "symmetry": "B1", "allowed_in": "Raman and infrared", "gruneisen_parameter": 0.62, "slope_cm-1_per_GPa": 3.9, "kinetic_energy_and_motion": "O 95%; stretches Nb–O"}, {"frequency_cm-1": 597, "symmetry": "B2", "allowed_in": "Raman and infrared", "gruneisen_parameter": -0.59, "slope_cm-1_per_GPa": -3.8, "kinetic_energy_and_motion": "O 91%; stretches Nb–O"}, {"frequency_cm-1": 601, "symmetry": "A", "allowed_in": "Raman", "gruneisen_parameter": -0.48, "slope_cm-1_per_GPa": -3.0, "kinetic_energy_and_motion": "O 94%; stretches Nb–O"}, {"frequency_cm-1": 606, "symmetry": "B3", "allowed_in": "Raman and infrared", "gruneisen_parameter": -0.66, "slope_cm-1_per_GPa": -4.2, "kinetic_energy_and_motion": "O 95%; stretches Nb–O"}, {"frequency_cm-1": 626, "symmetry": "A", "allowed_in": "Raman", "gruneisen_parameter": -0.23, "slope_cm-1_per_GPa": -1.5, "kinetic_energy_and_motion": "O 84%, Nb 16%; stretches Nb–O"}, {"frequency_cm-1": 647, "symmetry": "A", "allowed_in": "Raman", "gruneisen_parameter": 0.09, "slope_cm-1_per_GPa": 0.6, "kinetic_energy_and_motion": "O 97%; stretches Nb–O"}, {"frequency_cm-1": 648, "symmetry": "B1", "allowed_in": "Raman and infrared", "gruneisen_parameter": 0.13, "slope_cm-1_per_GPa": 0.9, "kinetic_energy_and_motion": "O 88%; stretches Nb–O"}, {"frequency_cm-1": 671, "symmetry": "B2", "allowed_in": "Raman and infrared", "gruneisen_parameter": -0.14, "slope_cm-1_per_GPa": -1.0, "kinetic_energy_and_motion": "O 85%; stretches Nb–O"}, {"frequency_cm-1": 763, "symmetry": "B3", "allowed_in": "Raman and infrared", "gruneisen_parameter": 0.13, "slope_cm-1_per_GPa": 1.0, "kinetic_energy_and_motion": "O 96%; stretches Nb–O"}, {"frequency_cm-1": 810, "symmetry": "B2", "allowed_in": "Raman and infrared", "gruneisen_parameter": 0.49, "slope_cm-1_per_GPa": 4.2, "kinetic_energy_and_motion": "O 96%; stretches Nb–O"}, {"frequency_cm-1": 815, "symmetry": "B1", "allowed_in": "Raman and infrared", "gruneisen_parameter": 0.38, "slope_cm-1_per_GPa": 3.3, "kinetic_energy_and_motion": "O 100%; stretches Nb–O"}, {"frequency_cm-1": 858, "symmetry": "B3", "allowed_in": "Raman and infrared", "gruneisen_parameter": 0.11, "slope_cm-1_per_GPa": 1.0, "kinetic_energy_and_motion": "O 93%; stretches Nb–O"}, {"frequency_cm-1": 862, "symmetry": "A", "allowed_in": "Raman", "gruneisen_parameter": 0.12, "slope_cm-1_per_GPa": 1.1, "kinetic_energy_and_motion": "O 95%; stretches Nb–O"}, {"frequency_cm-1": 898, "symmetry": "B1", "allowed_in": "Raman and infrared", "gruneisen_parameter": 0.23, "slope_cm-1_per_GPa": 2.2, "kinetic_energy_and_motion": "O 96%; stretches Nb–O"}, {"frequency_cm-1": 901, "symmetry": "B2", "allowed_in": "Raman and infrared", "gruneisen_parameter": 0.22, "slope_cm-1_per_GPa": 2.1, "kinetic_energy_and_motion": "O 96%; stretches Nb–O"}], "bulk_modulus_GPa": 94, "percent_change_of_axes_for_1_percent_of_volume": {"a": 0.49, "b": 0.21, "c": 0.3}}, "ground_state": {"method": "r²SCAN", "program": "dft", "energy_above_hull_meV_per_atom": 7, "magnetic_order": "none"}, "notes_on_the_results": {"notes": ["A separate calculation of its harmonic spectrum, by frozen waves, found no imaginary mode at its own wavevectors.", "The remaining notes are on the crystal's structure and ground state.", "The crystal lies 7 meV per atom above another structure of this formula, a measured one (COD 1534920) in space group P2_1/c."]}, "run_times": {"this_property": ["r²SCAN relaxation in a fixed cell, 6 runs (36 atoms, 96 k-points): from 53 s (4 steps) to 2.5 min (5 steps) on 16 vCPUs, summing to 8.5 min.", "r²SCAN DFPT Γ-point phonons with their ground state, 3 runs (36 atoms, 24 k-points): 81 s to 5.4 min each on 16 vCPUs, summing to 8.2 min.", "Together these used 4.5 vCPU-hours."]}}